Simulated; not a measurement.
{"formula": "Fe3(P2O7)2", "space_group": "P1", "property": "Bader charges", "method": {"name": "r²SCAN+U (U = 2.5 eV on Fe), with Bader's analysis of the density", "program": "our DFT code", "known_error": "In our tests on over 100 crystals, our DFT code's and VASP's mean charges of an element differed by 0.01 e in the median, and by about 0.3 e at most, in perchlorates, where our DFT code's match a calculation with all the electrons."}, "notes": ["Sites are numbered by element in the order of the structure's list, and are given only where an element's atoms differ by 0.05 e or more.", "A Bader charge is not an oxidation state: in a salt it's usually smaller, and in an alloy it also counts how the atoms share the space.", "Our own script averages the atoms' charges, and gives any maximum of the density on a bond between two like atoms of a non-metal or metalloid to those atoms.", "The remaining notes are on the crystal's structure and ground state.", "In our tests on oxides, the gap in r²SCAN with a U missed measured ones by 0.5 eV on average, and was about as often too wide as too narrow.", "r²SCAN+U can choose the wrong magnetic order, or give one to a crystal that really has none."], "caution": "The crystal's structure or ground state is in some doubt; see the notes after the results.", "structure": {"cell": {"a": 5.681, "b": 6.848, "c": 7.592, "alpha": 81.96, "beta": 76.3, "gamma": 75.02}, "sites": [["Fe", "1a", 0, 0, 0], ["Fe", "1a", 0.1311, 0.5567, 0.2831], ["Fe", "1a", 0.4815, 0.9484, 0.6693], ["P", "1a", 0.0339, 0.8066, 0.6539], ["P", "1a", 0.4548, 0.1847, 0.0183], ["P", "1a", 0.5825, 0.7952, 0.2574], ["P", "1a", 0.8662, 0.1773, 0.427], ["O", "1a", 0.0447, 0.0299, 0.5552], ["O", "1a", 0.1197, 0.6518, 0.518], ["O", "1a", 0.2055, 0.7977, 0.7858], ["O", "1a", 0.2849, 0.3756, 0.0931], ["O", "1a", 0.3276, 0.097, 0.898], ["O", "1a", 0.4301, 0.6762, 0.1968], ["O", "1a", 0.479, 0.0268, 0.1939], ["O", "1a", 0.5579, 0.7917, 0.4602], ["O", "1a", 0.5995, 0.1749, 0.5292], ["O", "1a", 0.7155, 0.1961, 0.9228], ["O", "1a", 0.7694, 0.814, 0.7617], ["O", "1a", 0.864, 0.7367, 0.1642], ["O", "1a", 0.9229, 0.382, 0.4213], ["O", "1a", 0.9404, 0.0867, 0.2494]], "relaxed_in": "r²SCAN+U (U = 2.5 eV on Fe)", "starting_structure": "a calculated one from the Alexandria database"}, "values": {"mean_charges_e": {"Fe": 1.87, "P": 3.89, "O": -1.51}, "charges_of_unlike_sites_e": {"Fe1": 1.55, "Fe2": 2.05, "Fe3": 2.0, "O1": -1.61, "O2": -1.5, "O3": -1.49, "O4": -1.48, "O5": -1.51, "O6": -1.5, "O7": -1.62, "O8": -1.49, "O9": -1.47, "O10": -1.51, "O11": -1.46, "O12": -1.49, "O13": -1.48, "O14": -1.55}, "mean_basin_volumes_Å3": {"Fe": 9.3, "P": 2.8, "O": 15.7}}, "ground_state": {"method": "r²SCAN+U", "program": "our DFT code", "energy_above_hull_meV_per_atom": 70, "magnetic_order": "ferrimagnetic", "kind_of_order_is_decided_in_this_method": false}, "notes_on_the_results": {"notes": ["The basins leave out 6% of the cell, where the density is under 0.001 electrons per bohr³.", "The remaining notes are on the crystal's structure and ground state.", "The crystal lies 70 meV per atom above another structure of this formula, one from the Materials Project in space group Pnma.", "The magnetic order is undecided, since the lowest states are too close to rank with confidence."]}, "run_times": {"this_property": ["Our DFT code, r²SCAN+U single point with Bader charges (21 atoms, 160 k-points, spin-polarised): 92 s on 16 vCPUs (AMD EPYC)."]}}